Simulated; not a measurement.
{"formula": "AcAg(SeO3)2", "space_group": "R-3", "property": "refractive index and optical absorption", "method": {"name": "r²SCAN by independent particles, moved to HSE06's gap, without excitons, local fields, phonons or spin–orbit coupling", "program": "dft", "known_error": "In our tests on 54 crystals with direct gaps over 1.2 eV, it missed the refractive index measured below the gap by 3% on average, while Abbe numbers were about a quarter too high, and absorption near the edge was often only half the measured."}, "notes": ["Local fields, which are strong in a molecule or a molecular ion, would lower the index most along its bonds, and can halve the birefringence.", "Coordinates of k are in the reciprocal axes of the conventional cell.", "The remaining notes are on the crystal's structure and ground state.", "r²SCAN puts Cu's and Ag's filled d levels too high, so such a compound's gap is typically 0.8 to 1.5 eV too narrow, and can close."], "structure": {"cell": {"a": 5.457, "c": 19.204}, "sites": [["Ag", "3a", 0, 0, 0], ["Ac", "3b", 0, 0, 0.5], ["Se", "6c", 0, 0, 0.2841], ["O", "18f", 0.0161, 0.289, 0.7544]], "relaxed_in": "r²SCAN", "starting_structure": "a calculated one from the Alexandria database"}, "values": {"refractive_index_at_long_wavelengths": 1.87, "electronic_permittivity": 3.5, "refractive_index_at_589_nm": 1.9, "refractive_index_at_589_nm_by_polarisation": {"across c": 1.95, "along c": 1.81}, "birefringence_at_long_wavelengths": 0.13, "birefringence_at_589_nm": 0.139, "abbe_number": 39, "onset_of_direct_absorption_at_1_per_μm_eV": 5.26, "onset_above_band_gap_eV": 0.12, "onset_of_direct_absorption_at_10_per_μm_eV": 5.78, "direct_absorption_at_589_nm_per_μm": 0, "efficiency_of_an_ideal_solar_cell_0.5_μm_thick_by_direct_absorption_percent": 0.0}, "ground_state": {"method": "r²SCAN", "program": "dft", "energy_above_hull_meV_per_atom": 77, "magnetic_order": "none"}, "notes_on_the_results": {"notes": ["Every transition is moved up by 1.22 eV, which makes the least direct gap 5.26 eV, as in HSE06. The band gap in HSE06 is 5.14 eV, and without phonons nothing is absorbed between the two.", "The transition across r²SCAN's least direct gap, at a point near k = (0.54, −0.19, 1.14), is weak: its Kane energy 2|p|²/m is 0.18 eV, as a mean over polarisations (0.14 across c and 0.25 along c). The first transition at that point whose mean Kane energy is 1 eV or more lies 1.65 eV higher.", "Up to 12 eV, the mean ε₂, smoothed by 0.1 eV, has 5 peaks, of which the lowest in energy and the most prominent are 0.58 at 5.4 eV, 4.4 at 7.4 eV, 3.9 at 10.2 eV and 4.0 at 11.3 eV.", "The onsets share the error of HSE06's gap. In our tests on crystals other than halides to which it gave 4 to 6 eV, HSE06 missed 14 measured band gaps by 0.4 eV on average, nearly always too narrow, and 28 edges of absorption by as much, either way."]}, "run_times": {"this_property": ["HSE06 single point with band energies (10 atoms, 36 k-points, bands at 5 k-points): 27 s on 16 vCPUs (Intel Xeon).", "r²SCAN single point with independent-particle optics, 2 runs (10 atoms, 100 k-points): 21 s (1 k-point for the optics, 32 empty bands) and 7.2 min (47 empty bands, k·p interpolation between the k-points) on 4 vCPUs (Intel Xeon).", "Together these used 37 vCPU-minutes."]}}